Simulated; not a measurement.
{"formula": "RhZn5", "space_group": "P-62m", "property": "orbital make-up of the electronic states", "method": {"name": "r²SCAN, with Löwdin's projections of the states", "program": "our DFT code", "known_error": "In our tests on 61 crystals, our DFT code and VASP agreed within 0.05 eV on a centre and 1 point on a share nine times in ten, but another choice of orbitals often changes a share by 10 to 60% of itself, and typically moves a centre by 0.1 eV, or by 0.3 for an early metal's d and 0.7 for a metal's p."}, "notes": ["Our DFT code projects the states on free atoms' orbitals, made orthogonal by Löwdin's method, and our own script averages over energy, so counts and shares are approximate.", "A shell's centre is the mean energy of the middle 80% of its filled states, over all its element's atoms, and its marks are the means around their 10% and 90% points. Its count includes its share of the bonds, so a formally empty shell has one too.", "In our tests against measurement (in arXiv:1505.05245 and arXiv:2007.11150), r²SCAN put the d states of Zn and Cd 1.6 to 3.2 eV too high.", "Energies are from the Fermi level, and states are counted down to −12 eV, or −17 for Zn 3d. A shell may have gaps between its marks, so its centre is a mean and needn't be a level. Weight in a distant band can pull a mark far out, and the centre too.", "Densities of states are of both spins, and are converged to about 5%, except beside narrow peaks and in dips. Those at the Fermi level are averaged over about 0.1 eV, so beside a steep edge they take in its tail."], "caution": "Some of these results are doubtful; see the notes after them.", "values": {"filled_shells": {"Rh 4d": {"electrons_per_atom": 8.9, "centre_eV": -2.34, "lower_mark_eV": -4.8, "upper_mark_eV": -1.0}, "Zn 3d": {"electrons_per_atom": 10.0, "centre_eV": -7.71, "lower_mark_eV": -8.4, "upper_mark_eV": -7.1}}, "states_at_the_fermi_level_per_eV_per_atom": 0.35, "mean_states_per_eV_per_atom_in_ranges_from_the_fermi_level": {"−1.5 to 0 eV": 0.44, "−0.3 to 0 eV": 0.33, "0 to 0.3 eV": 0.34, "0 to 1.5 eV": 0.23}, "shares_at_the_fermi_level_percent": {"Rh 4d": 27, "Zn 3d": 2, "the rest": 71}, "states_at_the_fermi_level_per_eV_per_atom_of_its_element": {"Rh 4d": 0.56, "Zn 3d": 0.01}}, "structure": {"cell": {"a": 4.717, "c": 4.247}, "sites": [["Rh", "1a", 0, 0, 0], ["Zn", "2c", "1/3", "2/3", 0], ["Zn", "3g", 0.3313, 0, 0.5]], "relaxed_in": "r²SCAN", "starting_structure": "a calculated one from the Alexandria database"}, "ground_state": {"method": "r²SCAN", "program": "our DFT code", "energy_above_hull_meV_per_atom": 60, "magnetic_order": "none"}, "notes_on_the_results": {"notes": ["Within 1.5 eV of the Fermi level the density of states, per eV and atom and averaged over about 0.1 eV, is highest (0.73) at the lower end of that range. Within 1.5 eV of the Fermi level it is lowest (0.14) at +1.40 eV.", "The rest of the states lies in shells that aren't named, such as most elements' outer s, or in no orbital, as between the atoms. At the Fermi level it is so large that the named shells are a poor description. Most metals' empty p shells aren't projected on, so their neighbours' counts and shares take in part of that weight.", "The remaining notes are on the crystal's structure and ground state.", "Another structure of this formula, one from Alexandria in space group Immm, lies 30 meV per atom below the crystal."]}, "run_times": {"this_property": ["Our DFT code, r²SCAN single point with density of states (6 atoms, 9×9×9 k-mesh, 16×16×16 k-mesh for the density of states): 67 s on 4 vCPUs (Intel Xeon)."]}}